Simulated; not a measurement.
{"film": "Ir", "face": "Ir(100)", "precursor": "IrF6", "co_reactants": ["Si2H6"], "about": "A calculated cycle of thermal atomic layer deposition (ALD), in growth on one face of the film itself, so it says nothing of nucleation on another material. Its values are calculated, and use a measurement only where they say so. The precursor and the process may never have been tried, and volatility wasn't calculated. * marks an adsorbed species, (g) a gas and (s) a solid. Formulas show which atoms are joined, and no multiple bonds.", "caveat": "In rev-vdW-DF2's tests of this slab with Cl, CO and an adatom, a finer k-mesh than the energies' moved an energy of adsorption by up to 0.009 eV (0.5%), a wider cell (where the site was the same) by 0.02 eV (0.9%), and more held layers by 0.06 eV (3.3%), where the percentages are of those energies' mean size. This face is as it was cut. A real clean Ir(100) takes on a denser, nearly hexagonal top layer, which many adsorbates undo, and which wasn't calculated.", "series": ["Thermal ALD on Ir(100) with Si2H6, in which the metal's precursor changes", "Thermal ALD on Ir(100) from IrF6, in which the co-reactant changes", "Thermal ALD from IrF6 and Si2H6, in which the film or its face changes"], "conditions": "IrF6 at 10 Pa for 2 s, then Si2H6 at 100 Pa for 10 s, each followed by 5 s in vacuum.", "method": {"slab": "The slab was cut from the crystal at rev-vdW-DF2's lattice (a = 3.859 Å), and is 7.7 Å thick, with its lowest 60% of atoms held. In rev-vdW-DF2 its surface energy is 22% above that of the lowest face that was tried, (111).", "dft": "Plane-wave PAW DFT in our DFT code. Each adsorbed fragment and each step was calculated alone on a slab about 11 to 14 Å wide. Learned potentials proposed poses and paths, and rev-vdW-DF2 gave the structures and the adsorbates' harmonic vibrations. r²SCAN+rVV10, optB88-vdW and RPBE are single points on those. optB88-vdW is close kin to rev-vdW-DF2, so their agreement shows little. RPBE has no dispersion, and can leave a molecule unbound on those structures, which acts as a false barrier to its landing, so its kinetics means little for bulky precursors.", "network": "The steps were listed by rule: the loss of each ligand, the scissions of small fragments, chosen transfers of H and of ligands, and the ways to volatile products. A step outside that list may be faster. A metal complex or silane that any of our cycles doses is taken only in the pose in which it lands, even where a step makes it on the face. Some have a form that is lower by 0.2 to about 2 eV, so such a step can be far too slow.", "rates": "Harmonic transition-state theory, on the adsorbates' own modes less a saddle's lowest, with those under 50 cm⁻¹ raised to that, and ideal gases with their full entropy. There's no tunnelling, and equivalent paths count once. Diffusion and a molecule's landing in its adsorbed state are assumed to have no barrier. An atom joins or leaves a solid, with no barrier, as a bare adatom. On a flat face a lone one usually lies well above the solid, so the last ligand may leave more easily at a real step or island. A metal atom can also do so with one of the face's O, as at a kink, and in a further run with one halogen. Either can give etching, which may or may not be real. Where DFT's layers of a compound film's own elements, or of Al or Zn, gather into islands, atoms also pass straight between those and the solids, which can speed etching as well as growth, though a step's values are a lone adatom's. Other atoms first have to leave theirs.", "simulation": "Our own mean-field rate equations, with 15 sites a nm² and nothing fitted to measurements, ran from the clean face for up to 100 cycles. Residues can go on building up for thousands, so even a growth that isn't marked as still changing may later fall, or stop. By-products never return, one with a metal, Si or B but no C or H leaves no faster than its vapour pressure in that functional allows (where it isn't also a reactant, and the calculated solids and 100 Pa of O2 can make it up; RPBE's is often many powers of ten above the others', and can give false etching), and the face keeps its structure. In a cycle, residues stay on top and block the face, and a solid that their chemical potentials favour is only noted. The precursor was also run by itself, on the steps that all its cycles on this face share, and once more with its metal's carbides, nitrides, oxides and phosphides free to grow and one atomic layer of the film within reach. Any carbon of its own can also become graphite, with no barrier, in a third such run, and in no other. In those three its own O, and its N except on a nitride, are crowded as its other fragments are. No other solid has a surface of its own, so the model can miss the growth of an oxide that ends a real window. The cycles ended sooner only where they repeated exactly, or were very slow to integrate. Any others are marked as still changing if their deposit varied by over 5% plus 0.005 atoms a nm² in the last 30, unless they swing. A swing's mean can depend on the time steps. Si or B that nothing takes up stays adsorbed, so its dose limits itself by assumption. Bare foreign adatoms that are under 1e-20 a site name no solid, unless the face also holds islands of them, or bare carbon chains.", "crowding": "A fragment's binding weakens as in DFT's layers of it, or of one with the same two or more atoms other than H, and steeply beyond the densest, which a small cell can make too sharp for a large ligand. Any other, and NH3, is raised by the layer's spreading pressure times its van der Waals footprint, and if it's volatile by at most its binding. Any attraction in DFT's layers is left out, unless single atoms gather into islands. A gas with a calculated vapour pressure counts as volatile above 1e-4 Pa, a sharp switch that can itself start or stop the growth. Only this cycle's own layers lend their curves, so another cycle on this face may crowd the same fragment differently. A molecule that may lie on top of the layer takes almost no room, so one that evaporates slowly can pile up past a layer. A metal complex's saddle is raised as its reactants are, and any other by the mean of its two sides. There are no hydrogen bonds between unlike species, so NH3 and H2O are hindered too much. In 5678 of our rev-vdW-DF2 calculations of a fragment or a saddle in a layer of another, made after this rule was chosen, the mean rise was 0.52 eV, and 0.80 eV by this rule, whose mean error was 0.50 eV (77% of the rises' mean size). 40% of those layers were of O, CO, Cl or F, and 75% on pure metals. A full layer can jam, since a step's products need their whole size in it, which can give a false lack of growth. Growth can be very sensitive to those sizes: making one residue 7% smaller cut one cycle's a hundredfold, and giving fragments that differ only in H their own sizes, in place of one, moved some onsets by over 200 K, in several functionals alike. The model also assumes that H crowds only H, that bare metal atoms crowd only each other, that a co-reactant's own O, N, halogen, Si, B, Al or Zn species crowd only each other (but for O beside a halide or oxide precursor), and that all the rest crowd each other. In DFT's layers those groups do crowd each other. The assumption stands in for a real layer's defects and for reactions on top of it, so the groups' amounts can add up to more than a real face holds. One further run has a single group."}, "checks_against_measurements": ["This model missed our pass mark against published processes (70% of each outcome right, and temperatures within 50 K, better than guessing their median and 75% in order). So did an earlier version, whose cases guided its changes. It ran at its own doses, on flat faces, and is fitted to no case, but wasn't built blind to any. Growth counted, self-limited or not, at any temperature that the paper tried, unless one foreign solid stayed favoured. The figures are rev-vdW-DF2's. Its new cases are too few for a pass. Of 6 processes that grew the metal, it grew it in 3, but all of those are just old cases with one more dose. In 6 that grew an oxide or a nitride, it grew no metal, but nothing else either. For 7 precursors, its temperatures of decomposition were a mean 219 K from the published ones (42% of the absolute temperature; +162 K with its sign), or 120 K (23%; +40 K) if their carbon can become graphite, against 85 K for guessing their median. Many of the published ones are only upper bounds, and one is disputed. On the old cases, which are no test of the changes, it grew the metal in 19 of the 24 that did (RPBE in 4, and rev-vdW-DF2 in 2 if every adsorbate crowds every other), and wrongly in 3 of the 11 that didn't. It was off by 78 K (16%; +58 K) in 18 lowest reported temperatures of growth, against 47 K for guessing, and by 267 K (50%; +255 K) in 8 of decomposition, or 126 K (24%; +37 K) with graphite, against 86 K. Temperatures outside 50 to 650 °C count as those ends, and without graphite 9 of the 15 precursors didn't decompose below 650 °C. Most of the processes that grew the metal burn the ligands of Ru, Rh or Ir, and none confirms the model's growth from a chloride, or of a silicide or an aluminide.", "The model also missed our pass mark on published processes for Co, Cu, Ni, Pt, W and four nitrides, with no silicide or aluminide among them. They were listed beforehand, but the model was then changed after runs on closely related cycles, and a few weren't calculated. In rev-vdW-DF2 it grew the metal in 13 of 15 that did (7 if every adsorbate crowds every other, and 4 in RPBE), though two of those were only a Cu precursor's own decomposition. The count stayed at 13 until more of nitrogen's steps were added, which made it 14, but that came after these results had been seen, so the gain is no test. It grew the metal in just 2 of 12 more that had been set aside as poorer tests. It grew a conducting nitride in 2 of 10 that did, and only from 450 °C. Of 28 that gave an oxide, another nitride or nothing, it wrongly grew the conductor in 11 (4 with that crowding), and nothing in 14. With O₂ or O₃ as the only co-reactant, all 12 processes of Co, Cu, Ni and W really gave oxides, but it gave the metal in 7. It was off by a mean 122 K (23% of the absolute temperature; +89 K with its sign) in 11 lowest reported temperatures of growth, most of all on the nitrides, against 79 K for guessing their median. In 11 temperatures of decomposition, many only bounds and none on Cu or Ni, it was off by 264 K (51%; +264 K), or 135 K (26%; +84 K) with graphite, against 66 K. Those figures count as 650 °C the 2 that didn't grow below that, and the 7 that didn't decompose (1 with graphite).", "Against the tabulated enthalpies of 26 whole reactions of 12 precursors (halides, carbonyls and RuO₄), for each molecule of precursor, the mean absolute error was 1.57 eV (47% of the mean size) in rev-vdW-DF2, 1.59 (47%) in r²SCAN+rVV10, 1.94 (57%) in optB88-vdW and 1.76 (52%) in RPBE. Every one was too far uphill in every method, so the methods' spread doesn't show this error. VASP repeated three of them in all but RPBE, and was a further 0.05 to 0.36 eV uphill (2% to 13% of the error). In rev-vdW-DF2, 93 differences between them of over 0.3 eV (5.1 on average) were 15% off, and 95% had the right sign. So rev-vdW-DF2 missed our pass mark (0.5 eV and 15%). For 3 that burn two precursors' ligands, the mean absolute error was 5.53 eV (8.9% of the mean size) in rev-vdW-DF2, 4.46 (7.1%) in r²SCAN+rVV10, 5.67 (9.1%) in optB88-vdW and 4.88 (7.8%) in RPBE. So rev-vdW-DF2 missed our pass mark (the same).", "Against 15 barriers of small molecules on Ru, Rh, Ir and NiAl, derived from measurements (three are those of functionals that match molecular beams, one of them RPBE), the mean absolute error was 0.41 eV (46% of the mean size) in rev-vdW-DF2, 0.50 (55%) in r²SCAN+rVV10, 0.35 (39%) in optB88-vdW and 0.16 (18%) in RPBE. On average rev-vdW-DF2 put the 7 from the gas 0.56 eV (77%) too low, the 5 splittings on the surface 0.29 eV (31%) too low and the 3 recombinations 0.28 eV (22%) too high. In rev-vdW-DF2, 29 differences between them of over 0.2 eV (0.87 on average) were 58% off, and 86% had the right sign. So rev-vdW-DF2 missed our pass mark (0.2 eV and 25%, with differences under 50% off and 85% right in sign). RPBE met it. Trends between faces are barely tested. No measured case had a halogen, a precursor or a large ligand, or was on Mo or a silicide.", "Against 9 binding energies of H, O and small molecules on Ru, Rh and Ir, derived from measurements, the mean absolute error was 0.33 eV (29% of the mean size) in rev-vdW-DF2, 0.49 (43%) in r²SCAN+rVV10, 0.33 (29%) in optB88-vdW and 0.29 (25%) in RPBE. In rev-vdW-DF2, all of them were too strong. RPBE's error is mostly that of NH₃ and two alkanes, which it binds too weakly or not at all. In rev-vdW-DF2, 7 differences between them of over 0.2 eV (0.61 on average) were 25% off, and 100% had the right sign. So rev-vdW-DF2 missed our pass mark (0.2 eV and 25%, with differences under 50% off and 85% right in sign). Trends between faces are barely tested. No measured case had a halogen, a precursor or a large ligand, or was on Mo or a compound."], "this_network": {"fragments": 30, "steps": {"with a saddle": 19, "with no saddle on their lowest proposed path": 4, "with an estimated top": 6, "dropped, since a fragment of theirs falls apart by itself": 10, "left out for want of a value": 1}, "layers": 5, "left_out": ["IrF6* + H* → IrF5* + HF*"]}, "how_steps_are_given": "Each functional's list is the reaction energy and the barrier (electronic, in eV), and log10 of the rate constant per second at 200, 300 and 400 °C. All are for the bare face, and count from reactants that lie apart, so crowding changes them. A rate is the constant times each reactant's coverage, and a landing's is for one site at its dose's pressure. The bonds and the prefactor are rev-vdW-DF2's, and the prefactor goes with the electronic barrier at 300 °C. The lists of fastest steps rank only scissions, chosen transfers and desorption, and not additions or most other reverse steps, which may be faster.", "cycle": {"simulation": "rev-vdW-DF2's at 350 °C", "outcome": "self-limited growth", "its last cycle's balance for each Ir atom, to two figures, without traces but with side reactions, which an endless supply of gas can make huge": "48 IrF6(g) + 16 Si2H6(g) → Ir(s) + 47 IrF4(g) + 15 SiF4(g) + 1.2 SiHF3(g) + 16 SiF2(g) + 45 H2(g) + 5 HF(g)", "doubt": "For its gases to leave at 350 °C, the model's crowding has to weaken their binding: SiF2's by at least 1.1 eV. On a real face they may stay, or react in another way.", "route": "One closed route along that cycle's net flows, for one unit of Ir. Others run beside it, so its net reaction needn't be the balance.", "net": {"reaction": "IrF6(g) + 3/4 Si2H6(g) → Ir(s) + 3/2 SiF4(g) + 9/4 H2(g)", "electronic energy, and free energy at 200, 300 and 400 °C with each gas at 1 bar, in eV": {"rev-vdW-DF2": [-13.8, -14.84, -15.04, -15.24], "r²SCAN+rVV10": [-14.3, -15.34, -15.54, -15.74], "optB88-vdW": [-13.73, -14.77, -14.97, -15.17], "RPBE": [-13.0, -14.04, -14.24, -14.45]}, "agreement": "The functionals agree on the sign at 300 °C, where they differ by up to 1.30 eV, or 9% of its mean size.", "by_other_methods": {"about": "Enthalpy at 298 K, partly from measurement. The gases and the solid's free atoms are in each method, in Gaussians, with rev-vdW-DF2's vibrations. The atoms condense by their elements' measured enthalpies of sublimation (CRC Handbook, 2000), and a compound forms from its elements in rev-vdW-DF2. It has no spin–orbit coupling, whose lowering of a heavy atom would put deposition further downhill. No rate or simulation uses it. Against the tabulated enthalpies of 12 reductions of gaseous halides and oxides by H₂, the mean absolute error was 0.46 eV (20% of the mean size) in ωB97M-V, 0.55 (23%) in ωB97M(2) and 0.35 (15%) in CCSD(T). So ωB97M-V missed our pass mark (0.5 eV and 15%). On the 26 reactions by which the slabs' methods were checked, the mean absolute error was 0.72 eV (21% of the mean size) in ωB97M-V, 0.85 (25%) in ωB97M(2) and 0.32 (9.4%) in CCSD(T). On the 3 that burn ligands, the mean absolute error was 1.68 eV (2.7% of the mean size) in ωB97M-V, 1.68 (2.7%) in ωB97M(2) and 0.32 (2.1%) in CCSD(T) (on the 1 that gave a value). No scored case had Rh or Ir.", "enthalpy_at_25_°C_eV": {"CCSD(T)": -16.25, "ωB97M-V": -15.69, "ωB97M(2)": -15.21}}}, "doses": [{"dose": "IrF6", "sum": "IrF6(g) + 5/4 Si* → IrF* + 5/4 SiF4(g)", "steps": [{"step": "IrF6(g) → IrF6*", "rev-vdW-DF2": [-2.39, 0.0, 3.7, 3.6, 3.6], "r²SCAN+rVV10": [-2.87, 0.0, 3.7, 3.6, 3.6], "optB88-vdW": [-2.58, 0.0, 3.7, 3.6, 3.6], "RPBE": [-1.04, 0.0, 3.7, 3.6, 3.6]}, {"step": "IrF6* → IrF5* + F*", "rev-vdW-DF2": [-1.43, 0.07, 12.2, 12.3, 12.4], "r²SCAN+rVV10": [-1.65, 0.1, 11.9, 12.0, 12.2], "optB88-vdW": [-1.35, 0.07, 12.2, 12.3, 12.4], "RPBE": [-1.24, 0.04, 12.5, 12.5, 12.6], "bonds_at_the_saddle": "Ir–F 2.50 Å", "log10_prefactor": 12.9}, {"step": "IrF5* → IrF4* + F*", "rev-vdW-DF2": [-0.4, 0.45, 8.5, 9.3, 9.9], "r²SCAN+rVV10": [-0.47, 0.59, 7.0, 8.1, 8.9], "optB88-vdW": [-0.51, 0.36, 9.5, 10.1, 10.6], "RPBE": [-0.29, 0.39, 9.1, 9.8, 10.3], "bonds_at_the_saddle": "Ir–F 2.64 Å", "log10_prefactor": 13.3}, {"step": "IrF4* → IrF3* + F*", "rev-vdW-DF2": [-0.75, 0.26, 10.3, 10.8, 11.2], "r²SCAN+rVV10": [-0.73, 0.4, 8.9, 9.7, 10.2], "optB88-vdW": [-0.62, 0.35, 9.4, 10.1, 10.5], "RPBE": [-0.85, 0.17, 11.4, 11.7, 11.9], "bonds_at_the_saddle": "Ir–F 2.15 Å", "log10_prefactor": 13.1}, {"step": "IrF3* → IrF2* + F*", "note": "In DFT further bonds parted beyond its top.", "rev-vdW-DF2": [-0.53, 9.7, 10.4, 10.8], "r²SCAN+rVV10": [-0.45, 0.48, 8.6, 9.5, 10.1], "optB88-vdW": [-0.54, 9.7, 10.4, 10.9], "RPBE": [-0.62, 0.35, 10.0, 10.6, 11.0], "bonds_at_the_saddle": "Ir–F 2.45 Å", "log10_prefactor": 13.7}, {"step": "IrF2* → IrF* + F*", "rev-vdW-DF2": [-0.67, 0.12, 11.1, 11.3, 11.5], "r²SCAN+rVV10": [-0.83, 0.1, 11.4, 11.5, 11.7], "optB88-vdW": [-0.67, 0.12, 11.1, 11.3, 11.5], "RPBE": [-0.55, 0.15, 10.8, 11.1, 11.3], "bonds_at_the_saddle": "Ir–F 2.03 Å", "log10_prefactor": 12.4}, {"step": "Si* + F* → SiF*", "times": "5/4", "rev-vdW-DF2": [-1.69, 0.62, 6.5, 7.6, 8.5], "r²SCAN+rVV10": [-1.71, 0.8, 4.6, 6.1, 7.1], "optB88-vdW": [-1.68, 0.61, 6.6, 7.7, 8.5], "RPBE": [-1.87, 0.56, 7.2, 8.2, 8.9], "bonds_at_the_saddle": "F–Si 2.64 Å", "log10_prefactor": 13.1}, {"step": "SiF* + F* → SiF2*", "times": "5/4", "rev-vdW-DF2": [-0.3, 0.61, 6.3, 7.5, 8.3], "r²SCAN+rVV10": [-0.14, 0.75, 4.8, 6.2, 7.2], "optB88-vdW": [-0.4, 0.6, 6.4, 7.5, 8.3], "RPBE": [-0.41, 0.56, 6.9, 7.9, 8.7], "bonds_at_the_saddle": "F–Si 2.39 Å", "log10_prefactor": 12.8}, {"step": "SiF2* + F* → SiF3*", "times": "5/4", "rev-vdW-DF2": [-0.75, 0.48, 7.6, 8.5, 9.2], "r²SCAN+rVV10": [-0.69, 0.61, 6.3, 7.5, 8.3], "optB88-vdW": [-0.8, 0.49, 7.5, 8.5, 9.1], "RPBE": [-0.89, 0.47, 7.8, 8.7, 9.3], "bonds_at_the_saddle": "Si–F 2.49 Å", "log10_prefactor": 12.8}, {"step": "SiF3* + F* → SiF4*", "times": "5/4", "rev-vdW-DF2": [-0.15, 0.71, 5.1, 6.4, 7.3], "r²SCAN+rVV10": [0.03, 0.8, 4.1, 5.6, 6.6], "optB88-vdW": [-0.17, 0.69, 5.2, 6.5, 7.4], "RPBE": [-0.52, 0.72, 5.0, 6.3, 7.3], "bonds_at_the_saddle": "Si–F 1.69 Å", "log10_prefactor": 12.6}, {"step": "SiF4* → SiF4(g)", "times": "5/4", "rev-vdW-DF2": [0.21, 0.21, 13.0, 13.1, 13.1], "r²SCAN+rVV10": [0.32, 0.32, 11.9, 12.3, 12.6], "optB88-vdW": [0.29, 0.29, 12.3, 12.6, 12.8], "RPBE": [-0.11, 0.0, 13.0, 13.1, 13.1], "log10_prefactor": 14.9}]}, {"dose": "Si2H6", "sum": "IrF* + 3/4 Si2H6(g) → Ir(s) + 1/4 SiF4(g) + 9/4 H2(g) + 5/4 Si*", "steps": [{"step": "Si2H6(g) → SiHSiH* + 4 H*", "times": "3/4", "note": "No minimum was found for Si2H6*, whose pieces stand for it.", "rev-vdW-DF2": [-6.19, 0.0, 5.0, 5.0, 4.9], "r²SCAN+rVV10": [-7.09, 0.0, 5.0, 5.0, 4.9], "optB88-vdW": [-5.83, 0.0, 5.0, 5.0, 4.9], "RPBE": [-4.88, 0.0, 5.0, 5.0, 4.9]}, {"step": "SiHSiH* → 2 SiH*", "times": "3/4", "rev-vdW-DF2": [-2.45, 0.0, 13.0, 13.1, 13.1], "r²SCAN+rVV10": [-2.8, 0.0, 13.0, 13.1, 13.1], "optB88-vdW": [-2.31, 0.0, 13.0, 13.1, 13.1], "RPBE": [-2.41, 0.0, 13.0, 13.1, 13.1], "bonds_at_the_saddle": "Si–Si 4.12 Å", "log10_prefactor": 13.1}, {"step": "IrF* → Ir* + F*", "rev-vdW-DF2": [1.03, 1.42, -2.4, 0.2, 2.1], "r²SCAN+rVV10": [0.99, 1.44, -2.6, 0.1, 2.0], "optB88-vdW": [0.97, 1.36, -1.8, 0.7, 2.5], "RPBE": [1.21, 1.56, -3.8, -1.0, 1.1], "bonds_at_the_saddle": "Ir–F 2.73 Å", "log10_prefactor": 12.7}, {"step": "SiH* → Si* + H*", "times": "3/2", "rev-vdW-DF2": [-0.14, 0.8, 5.0, 6.4, 7.5], "r²SCAN+rVV10": [-0.15, 0.86, 4.3, 5.9, 7.0], "optB88-vdW": [-0.09, 0.82, 4.8, 6.2, 7.3], "RPBE": [-0.04, 0.85, 4.4, 6.0, 7.1], "bonds_at_the_saddle": "Si–H 1.56 Å", "log10_prefactor": 13.5}, {"step": "Si* + F* → SiF*", "times": "1/4", "values": "as above"}, {"step": "SiF* + F* → SiF2*", "times": "1/4", "values": "as above"}, {"step": "SiF2* + F* → SiF3*", "times": "1/4", "values": "as above"}, {"step": "SiF3* + F* → SiF4*", "times": "1/4", "values": "as above"}, {"step": "SiF4* → SiF4(g)", "times": "1/4", "values": "as above"}, {"step": "2 H* → H2*, with no saddle by assumption", "times": "9/4", "note": "Many starts of H2* fell apart as they relaxed on the learned potential PET-MAD, so the simulation lets it split and rejoin with no saddle, beside any path that has one. DFT didn't test that.", "reaction_energy_eV": {"rev-vdW-DF2": 1.24, "r²SCAN+rVV10": 1.51, "optB88-vdW": 1.13, "RPBE": 1.04}}, {"step": "H2* → H2(g)", "times": "9/4", "rev-vdW-DF2": [0.05, 0.05, 11.7, 11.6, 11.6], "r²SCAN+rVV10": [0.07, 0.07, 11.5, 11.5, 11.4], "optB88-vdW": [0.06, 0.06, 11.5, 11.5, 11.5], "RPBE": [-0.03, 0.0, 12.6, 12.3, 12.2], "log10_prefactor": 12.1}, {"step": "Ir* → Ir(s)", "reaction_energy_eV": {"rev-vdW-DF2": -0.85, "r²SCAN+rVV10": -0.91, "optB88-vdW": -0.74, "RPBE": -0.7}}]}]}, "competing_reactions": {"fastest_steps_of_each_reactant_and_ligand": {"IrF6*": [{"step": "IrF6* → IrF5* + F*", "values": "as above"}, {"step": "IrF6* + Si* → IrF5* + SiF*", "note": "Its top isn't a converged saddle, but is held where a learned potential's was.", "rev-vdW-DF2": [-3.12, 0.1, 11.1, 11.3, 11.5], "r²SCAN+rVV10": [-3.36, 0.12, 11.0, 11.2, 11.3], "optB88-vdW": [-3.03, 0.09, 11.3, 11.4, 11.5], "RPBE": [-3.1, 0.17, 10.4, 10.7, 10.9], "log10_prefactor": 12.2}, {"step": "IrF6* → IrF6(g)", "rev-vdW-DF2": [2.39, 2.39, -8.7, -4.4, -1.4], "r²SCAN+rVV10": [2.87, 2.87, -13.8, -8.6, -5.0], "optB88-vdW": [2.58, 2.58, -10.7, -6.1, -2.8], "RPBE": [1.04, 1.04, 5.7, 7.5, 8.7], "log10_prefactor": 16.6}]}, "the_precursor_alone": {"about": "One dose and purge of the precursor on the clean face at 400 °C, in rev-vdW-DF2's simulation.", "gases_given_off_less_taken_up_per_nm2": {"IrF4(g)": 8.5, "IrF6(g)": -7.2, "IrF5(g)": 0.0093}, "left_on_each_nm2": {"F*": 6.5, "IrF*": 2.6, "IrF2*": 0.22}, "one_of_its_routes": "IrF6(g) → IrF4(g) + 2 F*", "steps": [{"step": "IrF6(g) → IrF6*", "values": "as above"}, {"step": "IrF6* → IrF5* + F*", "values": "as above"}, {"step": "IrF5* → IrF4* + F*", "values": "as above"}, {"step": "IrF4* → IrF4(g)", "rev-vdW-DF2": [3.02, 3.02, -14.1, -8.7, -4.9], "r²SCAN+rVV10": [3.37, 3.37, -17.9, -11.8, -7.5], "optB88-vdW": [3.15, 3.15, -15.5, -9.8, -5.8], "RPBE": [1.59, 1.59, 1.0, 3.9, 5.8], "log10_prefactor": 17.9}]}, "by_thermodynamics": {"about": "Each reactant's most favourable overall reaction by itself or with the film, whatever its rate, among the calculated solids and this network's gases, by rev-vdW-DF2's free energy at 300 °C.", "IrF6": "none", "Si2H6": {"reaction": "6 Ir(s) + Si2H6(g) → 2 Ir3Si(s) + 3 H2(g)", "electronic energy, and free energy at 200, 300 and 400 °C with each gas at 1 bar, in eV": {"rev-vdW-DF2": [-3.38, -4.38, -4.56, -4.74], "r²SCAN+rVV10": [-3.64, -4.63, -4.82, -5.0], "optB88-vdW": [-3.03, -4.03, -4.21, -4.39], "RPBE": [-3.05, -4.04, -4.22, -4.41]}, "agreement": "The functionals agree on the sign at 300 °C, where they differ by up to 0.61 eV, or 14% of its mean size."}}, "decomposition_in_the_gas": {"method": "Single points in Gaussian bases in our DFT code, on PBE0-D3(BJ) structures, for the single steps that a search with the learned potential OrbMol-v2 found likeliest. Saddles have transition-state theory's rates, and bonds that break without one a ceiling, from rejoining at every collision. The rates are for 10 Pa of the vapour in 100 Pa of N2, and are forward ones alone, so less is lost where the products rejoin. Surfaces, chains and routes of several steps aren't counted, and can be far faster. Against 5 measured rates of silanes' and aluminium alkyls' eliminations at high pressure, the rates were off by a mean factor of 18.1 in ωB97M-V, 19.8 in PBE0-D3(BJ) and 86.0 in r²SCAN-D4. As free-energy barriers, in ωB97M-V, 8 differences between them of over 0.2 eV (0.68 on average) were 29% off, and 100% had the right sign. So ωB97M-V missed our pass mark (tenfold, with differences under 50% off and 85% right in sign). No transition metal's rate was checked, nor the slowing at low pressure. These rates aren't in the simulation.", "IrF6": {"fastest_at_400_°C": "IrF6 → IrF5 + F", "log10 of a ceiling on the calculated channels' forward rate per second at 200, 300 and 400 °C": {"ωB97M-V": [-12.5, -7.4, -4.0], "PBE0-D3(BJ)": [-14.9, -9.2, -5.4], "r²SCAN-D4": [-21.1, -14.2, -9.4], "ωB97M(2)": [-13.8, -8.3, -4.7], "CCSD(T)": [-13.4, -8.0, -4.5]}}, "Si2H6": {"fastest_at_400_°C": "Si2H6 → SiH4 + SiH2", "doubts": ["Some of these results are doubtful; see the notes after them."], "log10 of the calculated channels' forward rate per second at 200, 300 and 400 °C": {"ωB97M-V": [-7.6, -3.8, -1.2], "PBE0-D3(BJ)": [-9.8, -5.4, -2.5], "r²SCAN-D4": [-9.9, -5.5, -2.6], "ωB97M(2)": [-8.0, -4.1, -1.5], "CCSD(T)": [-8.0, -4.1, -1.5]}, "notes_on_the_results": {"doubts": ["This molecule is one of the check's. At 327 °C and high pressure, ωB97M-V's rate for single molecules is 25 times too fast."]}}}}, "simulated_growth": {"about": "Simulated every 25 °C. Growth is the metal's atoms a nm² in the last cycle, and counts from 0.15. It's unlimited, as in chemical vapour deposition, if it's over 30 or if a dose of the precursor by itself still deposits over a quarter as much after 200 to 1,900 s of it, on the shared steps, which lack any traps or routes that this cycle's add. That deposit may then still be changing, by tenfold or more. What one reactant deposits otherwise is named at about that share, and etching is a net loss of the metal. Such rates assume an endless supply of gas. Self-limited growth needn't be saturated, since the cycle may clear the residues that stop a reactant by itself. A window is where growth is self-limited, the metal's share of the deposit is within 9 at.% of the film's, the precursor doesn't go on depositing with its residues, and no foreign solid is named. One is named only if it's favoured at the end of every dose (in unlimited growth, of the precursor's), among the elements and the incomplete set of compounds, nearly all binary, that were calculated. The face also has to hold over one atom a nm² of each of its foreign elements, even if only in whole ligands, so a solid may be favoured within a window too. Of several, the one that gains most for each of its atoms is named, though another may be more stable. Where the cycles swing, and no solid passes that test in all of them, one that passes it in over half of them is named. All four functionals put every checked deposition from a halide, a carbonyl or RuO4 too far uphill, by about half of its enthalpy's mean size, so a lack of growth, or etching, may be false even where they agree.", "doubt": "Up to 400 °C the film is etched as IrF4 in only some functionals (350 °C in optB88-vdW; 300 to 400 °C in RPBE), so that may be their error. Whether rev-vdW-DF2 has a window rests on which adsorbates are assumed to crowd each other.", "rev-vdW-DF2": {"outcomes": {"50 °C": "no growth of Ir, with solid Ir3Si4 favoured", "75 °C": "no growth of Ir, with solid Ir4Si5 favoured", "100 to 125 °C": "no growth of Ir, with solid Ir3Si4 favoured", "150 °C": "no growth of Ir, with solid Ir3Si favoured", "175 to 275 °C": "no growth of Ir", "300 to 450 °C": "self-limited growth", "475 to 650 °C": "etching"}, "°C": [100, 150, 200, 250, 300, 350, 400], "Ir in a cycle": [0, 0.013, 0.022, 0.057, 0.32, 0.58, 1.3], "Ir from the precursor alone": [0, 0, 0, 0, 0, -2.0, -3.8], "where_the_layer_swings_from_cycle_to_cycle_so_that_the_last_ones'_mean_is_given": "150 to 175 °C", "at_275_°C_where_the_cycles_give_no_growth": {"left_on_each_nm2": {"Si*": 15, "SiF*": 1.1}, "most_limiting_step": "IrF* → Ir* + F*, in the dose and purge of IrF6. Its barrier on the bare face is 1.42 eV. Made ten times faster both ways, it raises the growth a few cycles later from 0.14 to 0.6, the most of 19 tried that pile up no residue. Over the last 20 of 200 more cycles the mean growth is 0.6 with that haste, and 0.14 without. It makes a bare adatom, which real growth may not need."}}, "r²SCAN+rVV10": {"outcomes": {"50 °C": "no growth of Ir, with solid Ir3Si4 favoured", "75 to 100 °C": "no growth of Ir, with solid Ir4Si5 favoured", "125 °C": "no growth of Ir, with solid IrSi favoured", "150 to 325 °C": "no growth of Ir", "350 to 525 °C": "self-limited growth", "550 °C": "no growth of Ir", "575 to 650 °C": "etching"}, "°C": [100, 150, 200, 250, 300, 350, 400], "Ir in a cycle": [0, 0, 0, 0.0074, 0.059, 0.28, 0.9], "Ir from the precursor alone": [0, 0, 0, 0, 0, 0, 0], "at_325_°C_where_the_cycles_give_no_growth": {"left_on_each_nm2": {"Si*": 15, "SiF*": 1.7}, "most_limiting_step": "IrF* → Ir* + F*, in the dose and purge of IrF6. Its barrier on the bare face is 1.44 eV. Made ten times faster both ways, it raises the growth a few cycles later from 0.14 to 0.53, the most of 19 tried that pile up no residue. Over the last 20 of 200 more cycles the mean growth is 0.53 with that haste, and 0.14 without. It makes a bare adatom, which real growth may not need."}}, "optB88-vdW": {"outcomes": {"50 °C": "no growth of Ir, with solid Ir3Si4 favoured", "75 to 100 °C": "no growth of Ir, with solid Ir4Si5 favoured", "125 °C": "no growth of Ir, with solid IrSi favoured", "150 °C": "no growth of Ir", "175 °C": "self-limited growth", "200 to 275 °C": "no growth of Ir", "300 to 325 °C": "self-limited growth", "350 °C": "etching", "375 °C": "no growth of Ir", "400 °C": "self-limited growth", "425 to 650 °C": "etching"}, "°C": [100, 150, 200, 250, 300, 350, 400], "Ir in a cycle": [0, 0.038, 0.0098, 0.037, 0.22, -0.3, 0.21], "Ir from the precursor alone": [0, 0, 0, 0, 0, -4.0, -5.4], "where_the_layer_swings_from_cycle_to_cycle_so_that_the_last_ones'_mean_is_given": "125 °C", "at_150_°C_where_the_cycles_give_no_growth": {"left_on_each_nm2": {"SiF*": 8.7, "IrF*": 5.6, "Si*": 2.7, "H*": 0.11}, "most_limiting_step": "IrF* → Ir* + F*, in the dose and purge of Si2H6. Its barrier on the bare face is 1.36 eV. Made ten times faster both ways, it raises the growth a few cycles later from 0.038 to 0.37, the most of 11 tried that pile up no residue. Over the last 20 of 200 more cycles the mean growth is 0.37 with that haste, and 0.038 without. It makes a bare adatom, which real growth may not need."}}, "RPBE": {"outcomes": {"50 to 125 °C": "no growth of Ir, with solid Ir3Si4 favoured", "150 °C": "no growth of Ir, with solid Ir4Si5 favoured", "175 to 200 °C": "no growth of Ir, with solid IrSi favoured", "225 °C": "no growth of Ir, with solid Ir3Si favoured", "250 to 275 °C": "self-limited growth", "300 to 650 °C": "etching"}, "°C": [100, 150, 200, 250, 300, 350, 400], "Ir in a cycle": [0, 0, 0.018, 0.62, -3.4, -4.2, -5.3], "Ir from the precursor alone": [0, -2.6, -12, -21, -12, -11, -12], "where_the_layer_swings_from_cycle_to_cycle_so_that_the_last_ones'_mean_is_given": "200 to 250 °C", "at_225_°C_where_the_cycles_give_no_growth": {"left_on_each_nm2": {"SiF*": 9.0, "IrF*": 5.5, "Si*": 1.8}}}, "rev-vdW-DF2, if every adsorbate crowds every other": {"50 to 275 °C": "no growth of Ir, with solid IrSi favoured", "300 °C": "no growth of Ir, with solid Ir4Si5 favoured", "325 °C": "no growth of Ir, with solid IrSi favoured", "350 °C": "no growth of Ir, with solid Ir3Si4 favoured", "375 to 400 °C": "no growth of Ir, with solid Ir4Si5 favoured", "425 to 650 °C": "no growth of Ir, with solid IrSi favoured"}, "rev-vdW-DF2, if a metal atom can join or leave the film with one halogen, as at a kink": {"50 to 125 °C": "self-limited growth", "150 to 650 °C": "etching"}}, "one_simulated_cycle": {"about": "Cycle 4 of rev-vdW-DF2's simulation at 350 °C, on each nm². Only the largest amounts are given.", "doses": [{"dose": "IrF6", "gases_given_off_less_taken_up": {"IrF6(g)": -28, "IrF4(g)": 27, "SiF2(g)": 8.7, "SiF4(g)": 7.6}, "left_after_its_purge": {"F*": 9.7, "IrF*": 1.3, "IrF2*": 0.23}}, {"dose": "Si2H6", "gases_given_off_less_taken_up": {"H2(g)": 26, "Si2H6(g)": -9.3, "HF(g)": 2.9, "SiF4(g)": 1.1, "SiHF3(g)": 0.7, "SiF2(g)": 0.35}, "left_after_its_purge": {"Si*": 15, "SiF*": 1.3}}]}, "simulated_window_up_to_400_°C": {"rev-vdW-DF2": "300 to 400 °C", "r²SCAN+rVV10": "350 to 400 °C", "optB88-vdW": "175, 300 to 325 and 400 °C", "RPBE": "250 to 275 °C", "agreement": "All have one, but no temperature is in all of them.", "rev-vdW-DF2, if every adsorbate crowds every other": "none", "rev-vdW-DF2, if the steps whose tops weren't found have no barrier": "300 to 400 °C", "rev-vdW-DF2, if a metal atom can join or leave the film with one halogen, as at a kink": "50 to 125 °C", "caveat": "Within rev-vdW-DF2's window, a long dose of the precursor by itself favours solid IrF3. It might go on decomposing on that solid, which the model can't show, so a real window may end far lower.", "solids_within_a_cycle": "At 350 °C rev-vdW-DF2 favours solid IrF3 after IrF6, by 0.03 eV an atom; and Ir3Si4 after Si2H6, by 1.09 eV an atom. The model keeps such atoms on top, for another dose to remove, so a real film may be less pure, or that solid."}}